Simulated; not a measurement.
{"formula": "Ti5FeNi4", "space_group": "P4/mmm", "property": "vacancy", "of": {"defect": "Ti vacancy", "charge": 0}, "method": {"name": "r²SCAN supercell, relaxed in a fixed cell", "program": "dft", "known_error": "In 25 pure metals the vacancy's energy was 0.3 eV from the measured one on average and up to 1.1 eV off; no alloy or metallic compound was checked, and of magnetic compounds only two oxides, whose O vacancies were 0.3 and 0.9 eV too high."}, "notes": ["An element's sites are numbered in the order in which the structure lists them.", "The remaining notes are on the crystal's structure and ground state.", "r²SCAN puts the magnetic metals Cr, Fe and Co too low in energy beside many of their compounds, so one that has been made can seem unstable, most of all where that element is among its competing phases.", "r²SCAN can give a metal moments that are too large, or that the real one lacks, and can choose the wrong order."], "caution": "The crystal's structure or ground state is in some doubt; see the notes after the results.", "structure": {"cell": {"a": 2.926, "c": 15.609}, "sites": [["Ti", "1a", 0, 0, 0], ["Ti", "2g", 0, 0, 0.2023], ["Ti", "2g", 0, 0, 0.4048], ["Fe", "1d", 0.5, 0.5, 0.5], ["Ni", "2h", 0.5, 0.5, 0.0904], ["Ni", "2h", 0.5, 0.5, 0.3123]], "relaxed_in": "r²SCAN", "starting_structure": "a calculated one from the Alexandria database"}, "values": {"formation_energy_with_its_atom_put_in_its_element_eV": null, "element_as": null, "change_of_net_moment_muB": null}, "ground_state": {"method": "r²SCAN", "program": "dft", "energy_above_hull_meV_per_atom": 49, "magnetic_order": "antiferromagnetic", "kind_of_order_is_decided_in_this_method": false}, "notes_on_the_results": {"notes": ["Its energy isn't settled. The crystal itself has a lower form, into which the defect lets it relax. With the atom put back, the supercell of 160 atoms relaxes to 4 meV per atom under the crystal, or 0.67 eV in all. There Ni has moved furthest, by 0.48 Å, and to within 0.1 Å the space group is P4mm. In a metal, so small a gain may come from the sampling of k-points. It changes the moments of atoms over 5.0 Å away by up to 0.6 μB, so the supercell has left the crystal's magnetic state. In a supercell of 160 atoms that repeats every 8.3 Å, the calculation gave 1.48 eV for the vacancy on Ti2, against ω-Ti (space group P6/mmm, lower in r²SCAN than its usual form). The vacancy is set against the supercell relaxed without it, which lies 0.67 eV under the undistorted crystal. The cell's net moment changed by 9.60 μB. A lone vacancy's energy in this crystal may be very different, so nothing here counts as a value. A learned potential (PET-OMat) finds the crystal itself ready to distort, as DFT does, so DFT started from the undistorted crystal. Other minima weren't looked for, and one may be lower.", "The remaining notes are on the crystal's structure and ground state.", "The magnetic order is undecided, since the lowest states are too close to rank with confidence."]}, "run_times": {"this_property": ["Choice of a supercell: 2 s on 16 vCPUs (AMD EPYC).", "The learned potential PET-OMat, relaxations of a supercell with a vacancy (159 atoms, 3 defect positions): 2.1 min on 16 vCPUs (AMD EPYC).", "r²SCAN relaxation in a fixed cell, 4 runs (16 k-points, spin-polarised): from 31 min (160 atoms, 9 steps) to 71 min (159 atoms, 22 steps) on 16 vCPUs, summing to 3.3 h.", "r²SCAN single point (20 atoms, 512 k-points, spin-polarised): 2.0 min on 16 vCPUs (Intel Xeon).", "r²SCAN single point (20 atoms, 128 k-points, spin-polarised): 72 s on 4 vCPUs (Intel Xeon).", "r²SCAN single point, 2 runs (64 k-points, spin-polarised): 14 min (159 atoms) and 39 min (160 atoms) on 32 vCPUs (Intel Xeon).", "Together these used 82 vCPU-hours.", "Its runs, timed or not, include those on the perfect crystal, but not any shared ones behind its element's energy."]}}